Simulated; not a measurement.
{"formula": "Sr2Sn", "space_group": "Pnma", "property": "point defect", "of": {"defect": "La on Sr's site", "site": ["Sr", "4c", 0.1544, 0.25, 0.5745]}, "method": {"name": "HSE06 supercell at one k-point, with the atoms held where r²SCAN left them after a search in PBEsol, and corrected for its size", "program": "VASP 6.6.1, with our DFT code for the band gap and the permittivities, and pydefect 0.10.1 for the correction"}, "notes": ["Only the nearest neighbours are listed, so longer bonds may be left out.", "A shallow level's depth isn't the hybrid's own, since the model takes its mass and permittivity from the study in r²SCAN."], "caution": "Some of these results are doubtful; see the notes after them.", "structure": {"cell": {"a": 8.462, "b": 5.377, "c": 10.102}, "sites": [["Sr", "4c", 0.0205, 0.25, 0.1793], ["Sr", "4c", 0.1544, 0.25, 0.5745], ["Sn", "4c", 0.2518, 0.25, 0.8941]], "relaxed_in": "r²SCAN", "starting_structure": "a measured one from the Crystallography Open Database"}, "values": {"host_band_gap_eV": 0.59, "stable_charges": [1, 0], "transition_levels": [{"charges": "+1/0", "above_valence_band_eV": 0.59, "below_conduction_band_eV": 0.0, "kind": "shallow donor"}]}, "ground_state": {"method": "r²SCAN", "program": "our DFT code", "energy_above_hull_meV_per_atom": 0, "magnetic_order": "none"}, "notes_on_the_results": {"notes": ["Charges from +1 to −1 were calculated, in a supercell of 48 atoms whose images lie 13.2 Å apart. There, at one mean-value k-point, away from Γ, VASP relaxed eleven defect structures with PBEsol, and then, with r²SCAN, the best at each charge that the defect held. A relaxation stops, often at its first step in the second functional, once it is predicted to gain under 4 meV more in the first or 8 meV in the second, and that gain is counted. One that runs out of steps may have up to 50 meV left. The size correction (after Kumagai and Oba) uses a static permittivity of 21 to 25 by axis, from our DFT code's perturbation theory with r²SCAN. That functional gives this crystal a direct gap of only 0.52 eV, so the permittivity is a rough one, from a coarse k-mesh that avoids the points of high symmetry. Of two sites it is on the one that is lowest at a charge of +1, by 0.28 eV in PBEsol. Its other charges were started only there, and on another site its levels may differ.", "VASP then ran HSE06 on two of the defect's structures and on the perfect cell, with the atoms held. Those are the states that were stable in r²SCAN or might become so, with any other spin that lay lowest in PBEsol but that neither of the two could hold, and the hybrid hasn't tested any other charge. The valence-band top is the perfect cell's highest level, moved by r²SCAN's step from its k-point to the true top, and the gap of 0.6 eV is HSE06's by our DFT code. These values leave out spin–orbit coupling, which narrows the ground state's gap by 0.02 eV.", "As the Fermi level rises through the gap, the defect's charge goes from +1 to 0. (+1/0) is shallow: no deeper state of its electron was found, and a hydrogen-like model with a calculated band mass of 0.26 free-electron masses binds it by under 0.01 eV. No negative state was found to be stable in the gap.", "Counting from the valence-band top, the study from r²SCAN's energies, in the same gap, has (+1/0) shallow, under 0.01 eV from the conduction-band bottom by a hydrogen-like model.", "At a charge of +1, it has 4 Sn at 3.24 to 3.27 Å and 7 Sr at 3.94 to 4.07 Å, where Sr had 4 Sn at 3.33 to 3.42 Å and 7 Sr at 3.95 to 4.04 Å.", "Where La has a partly filled d or f shell, its levels are less sure, since its structures and spins come from semilocal functionals, and a hybrid too can misplace such a shell. At a charge of −1 the extra electrons spread widely from each of the search's usual starting structures that settled in PBEsol, whose conduction band lies too low. So four distorted starting structures were relaxed again at a k-point where that band lies 0.22 eV higher. None gave a settled structure with those electrons localised in the gap. A DX centre isn't ruled out.", "The remaining notes are on the crystal's structure and ground state.", "Learned potentials relaxed some other structures of this formula and put them higher, and DFT didn't calculate them, so one may still be lower.", "At its size, the gap in r²SCAN is typically 20 to 40% too narrow, by our tests, and can be under half the real one."], "on_the_method": {"known_error": "Twenty donors' levels were 0.13 eV from measured ones on average, but the eight deeper than 0.1 eV were 0.3 off and the worst 1.2."}}, "run_times": {"this_property": ["Our DFT code, r²SCAN single point, 2 runs (12 atoms): 14 s (24 k-points) and 25 s (90 k-points) on 4 vCPUs (Intel Xeon).", "Our DFT code, HSE06 single point with band energies (12 atoms, 32 k-points, bands at 2 k-points): 91 s on 32 vCPUs (AMD EPYC).", "Our DFT code, r²SCAN single point with band energies (12 atoms, 54 k-points, bands at 4 k-points): 20 s on 4 vCPUs (Intel Xeon).", "Our DFT code, r²SCAN DFPT permittivity and Born charges with their ground state (12 atoms, 24 k-points): 2.7 min on 16 vCPUs (AMD EPYC).", "Our DFT code, r²SCAN DFPT Γ-point phonons with their ground state (12 atoms, 24 k-points): 6.1 min on 16 vCPUs (AMD EPYC).", "pydefect, finite-size charge corrections, 11 runs: 2 to 3 s each on 4 vCPUs (AMD EPYC), summing to 24 s.", "Its runs, timed or not, include those on the perfect crystal, and the semilocal search for the defect's structures."]}}